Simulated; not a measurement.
{"formula": "Ta2Cr3Mn", "space_group": "R-3m", "property": "altermagnetism and spin splitting", "method": {"name": "r²SCAN", "program": "dft", "known_error": "Its classing of a given order agreed with a second analysis for all 137 antiferromagnets in our tests, so it is as sure as the calculated order and structure."}, "notes": ["The values leave out spin–orbit coupling.", "The remaining notes are on the crystal's structure and ground state.", "r²SCAN puts the magnetic metals Cr, Fe and Co too low in energy beside many of their compounds, so one that has been made can seem unstable, most of all where that element is among its competing phases.", "r²SCAN can give a metal moments that are too large, or that the real one lacks, and can choose the wrong order."], "values": {"is_altermagnet": false, "largest_spin_moment_within_a_sphere_μB": 2.32}, "structure": {"cell": {"a": 4.815, "c": 12.255}, "sites": [["Ta", "6c", 0, 0, 0.3758], ["Cr", "9d", 0.5, 0, 0.5], ["Mn", "3a", 0, 0, 0]], "relaxed_in": "r²SCAN", "starting_structure": "a calculated one from the Alexandria database"}, "ground_state": {"method": "r²SCAN", "program": "dft", "energy_above_hull_meV_per_atom": 90, "magnetic_order": "antiferromagnetic"}, "notes_on_the_results": {"notes": ["In the calculated order, spins are opposed in 2/3 of the Mn–Mn pairs at 4.82 Å and in 1/3 at 4.94 Å. The real crystal's pattern can be another.", "It isn't an altermagnet, since a translation takes one spin's atoms to the other's, which makes the two spins' bands the same at every k-point. None of the orders that were searched is one."]}}